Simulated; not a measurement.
{"formula": "BeSiN2", "space_group": "Pna2_1", "property": "Seebeck coefficient against doping and temperature", "of": {"carriers": "electrons"}, "method": {"name": "Boltzmann equation at a constant relaxation time, on r²SCAN's bands with spin–orbit coupling", "program": "The DFT code and BoltzTraP2 26.3.1", "known_error": "In our only tests with gaps over 1 eV in r²SCAN, on three oxides and TiCoSb, whose gaps reach 2.2 eV, it fell short of all 14 measured coefficients, typically by a third."}, "notes": ["BoltzTraP2 interpolated the bands from 275 k-points that symmetry leaves distinct, and misses further points near the edges by about 1 meV.", "Each mass is that of one parabolic band with as many electrons and the same conductivity or Seebeck coefficient.", "The values without an axis are for grains of all orientations side by side.", "While one sign of carrier conducts, the coefficient depends on how the relaxation time changes with energy, and not on its length. The second set of values has scattering in proportion to the density of states, which in doped crystals missed measurements by more, nearly always falling short, and sometimes had the wrong sign.", "Doping only moves the Fermi level in the static crystal's bands, which is crude at 10²¹ per cm³. Phonon drag and polarons are left out, and whether the crystal can be so doped or so heated isn't calculated.", "The remaining notes are on the crystal's structure and ground state.", "The gap in r²SCAN is typically 20 to 30% too narrow, by our tests."], "values": {"net_doping_per_cm3": [1e+18, 1e+19, 1e+20, 1e+21], "seebeck_coefficient_microvolt_per_K": {"300 K": [-461, -267, -101, -47], "600 K": [-555, -358, -175, -87], "900 K": [-624, -426, -240, -122]}, "seebeck_coefficient_with_scattering_by_density_of_states_microvolt_per_K": {"300 K": [-411, -221, -71, 12], "600 K": [-501, -305, -125, 0], "900 K": [-551, -354, -164, -20]}, "seebeck_coefficient_by_axis_microvolt_per_K": {"a": {"300 K": [-461, -267, -102, -45], "600 K": [-555, -358, -175, -83], "900 K": [-622, -424, -237, -116]}, "b": {"300 K": [-461, -267, -102, -50], "600 K": [-554, -357, -174, -93], "900 K": [-625, -428, -242, -130]}, "c": {"300 K": [-461, -267, -101, -47], "600 K": [-555, -358, -176, -87], "900 K": [-624, -427, -240, -120]}}, "conductivity_over_relaxation_time_1e18_per_ohm_m_s": {"300 K": [0.058, 0.58, 5.7, 50], "600 K": [0.057, 0.57, 5.6, 49], "900 K": [0.055, 0.54, 5.4, 48]}, "conductivity_over_relaxation_time_by_axis_1e18_per_ohm_m_s": {"a": {"300 K": [0.048, 0.48, 4.8, 41], "600 K": [0.047, 0.47, 4.7, 40], "900 K": [0.045, 0.45, 4.5, 38]}, "b": {"300 K": [0.047, 0.47, 4.7, 41], "600 K": [0.046, 0.46, 4.5, 41], "900 K": [0.044, 0.44, 4.4, 40]}, "c": {"300 K": [0.078, 0.78, 7.7, 68], "600 K": [0.077, 0.76, 7.5, 67], "900 K": [0.074, 0.74, 7.3, 65]}}, "fermi_level_above_the_conduction_band_bottom_eV": {"300 K": [-0.07, -0.01, 0.09, 0.38], "600 K": [-0.2, -0.08, 0.07, 0.36], "900 K": [-0.36, -0.17, 0.02, 0.33]}, "conductivity_mass_in_electron_masses": {"300 K": [0.48, 0.49, 0.49, 0.56], "600 K": [0.5, 0.5, 0.51, 0.57], "900 K": [0.52, 0.52, 0.53, 0.59]}, "seebeck_mass_in_electron_masses": {"300 K": [0.78, 0.78, 0.79, 1.6], "600 K": [0.81, 0.81, 0.83, 1.5], "900 K": [0.91, 0.92, 0.96, 1.5]}, "highest_power_factor_over_relaxation_time_1e10_W_per_m_K2_s": {"300 K": 11, "600 K": 38, "900 K": 71}, "doping_at_that_power_factor_per_cm3": {"300 K": 1e+21, "600 K": 1e+21, "900 K": 1e+21}, "seebeck_coefficient_at_that_power_factor_microvolt_per_K": {"300 K": -47, "600 K": -87, "900 K": -122}, "with_a_coefficient_of_at_least_100_microvolt_per_K": {"highest_power_factor_over_relaxation_time_1e10_W_per_m_K2_s": {"300 K": 6.1, "600 K": 22}, "doping_at_that_power_factor_per_cm3": {"300 K": 6e+19, "600 K": 4e+20}, "seebeck_coefficient_at_that_power_factor_microvolt_per_K": {"300 K": -129, "600 K": -101}}, "gap_of_these_bands_eV": 5.8}, "structure": {"cell": {"a": 4.971, "b": 5.741, "c": 4.673}, "sites": [["Be", "4a", 0.083, 0.1252, 0], ["Si", "4a", 0.0851, 0.625, -0.0003], ["N", "4a", 0.0847, 0.1281, 0.3795], ["N", "4a", 0.079, 0.6221, 0.374]], "relaxed_in": "r²SCAN", "starting_structure": "a measured one from the Crystallography Open Database"}, "ground_state": {"method": "r²SCAN", "program": "dft", "energy_above_hull_meV_per_atom": 0, "magnetic_order": "none"}, "notes_on_the_results": {"notes": ["The bands have a gap of 5.80 eV, against a gap of 5.80 eV without spin–orbit coupling.", "Within 0.3 eV of their bottom, the conduction bands have minima at a point near k = (0, 0.35, 0) (2 valleys). Here k is in the reciprocal axes of the conventional cell. Valleys with a barrier of under 15 meV between them count as one.", "The highest power factor is sought among the dopings of 10¹⁷ to 10²¹ per cm³ that give the coefficient the carriers' own sign, and leave the Fermi level within 0.5 eV of the gap. At 300, 600 and 900 K it is still rising at one of those limits. At 300 and 600 K its coefficient is under 100 μV/K in size, so the carriers' own conduction of heat would leave a poor thermoelectric."]}, "run_times": {"this_property": ["r²SCAN+SOC single point with band energies, 4 runs (16 atoms, 72 k-points): from 9 s (bands at 4 k-points) to 57 s (bands at 140 k-points) on 16 vCPUs, summing to 2.1 min.", "BoltzTraP2, band interpolation and Boltzmann transport (16 atoms, 20 bands, 275 irreducible k-points): 33 s on 4 vCPUs (AMD EPYC).", "BoltzTraP2, band interpolation and search for valleys (16 atoms, 20 bands, 275 irreducible k-points): 26 s on 4 vCPUs (AMD EPYC).", "Together these used 37 vCPU-minutes."]}}